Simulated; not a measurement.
{"material": "amorphous SiO₂/largely crystalline HfO₂ with an oxide layer of In", "family": "dipole layers between amorphous silica and largely crystalline hafnia", "design": {"dopant": "In", "codopant": null, "share": 50}, "added_cations_1e14_per_cm2": {"In": 7.26}, "method": "Learned potentials made this structure. NEP89 quenched the two films, and PET-MAD relaxed them, and then, with every mass set to 25 u, melted the middle of the stack at 5000 K, held it at 3200 K for 4.5 ps, cooled it to 1400 K in 9 ps and then to 100 K, and relaxed it. r²SCAN at 500 eV (PAW, Γ point, dipole correction) then relaxed it for up to 12 steps, towards 0.12 eV/Å. Atoms tagged 0 stayed where the potentials put them, and those tagged 2 moved as one body. The undoped stacks' and crystalline oxides' values were calculated beforehand in the DFT code, with the same PAW files. A threshold shift is the vacuum step of a blank, which is the same stack with a layer of HfO₂, less this stack's.", "check_against_measurements": "This method missed its check: for six elements, differences between mean shifts were 0.32 V off, where 0.25 was allowed and predicting no change gives 0.44. That supports a large change's direction, and not its size. The other quantities are unchecked. No measured shift was compared for In.", "limits": "There is no silicon channel, gate metal or fixed charge, and the layer was put at the interface by hand. The potentials have no explicit long-range electrostatics. PET-MAD's energies favour large dipoles more than r²SCAN's do, so it probably exaggerates differences between layers. The slab's free faces can set its gap. The melt's height is fixed by an assumed volume for each oxide, which the added thickness mostly repeats.", "note": "This is one small glass. Its step scatters from glass to glass by 0.6 to 1.2 V, depending on the layer, so only the mean of many is a prediction. A state's shares are as the DFT code divides it among the atoms, and another division would give other shares.", "zero_of_the_shifts": "The blank only adds HfO₂ to HfO₂, which should shift nothing, yet its vacuum step lies 0.26 ± 0.05 V from that of the stack with no layer, for an unknown cause. So the zero of these shifts is unsure by about that much, and those from the blank were mostly more negative than the measured ones. This layer's mean shift is negative from the blank and positive from the stack with no layer, so the calculation doesn't show which way it moves a threshold.", "threshold_shift_of_all_cells_V": {"mean": -0.026, "standard_error": 0.066, "cells": 124, "mean_from_the_stack_with_no_layer": 0.25}, "r2SCAN": {"vacuum_step_hafnia_less_silica_eV": -3.917, "slab_gap_eV": 0.322, "highest_filled_state_shares": {"O": 0.96, "Si": 0.03, "Hf": 0.0, "In": 0.01}, "lowest_empty_state_shares": {"O": 0.55, "Si": 0.03, "Hf": 0.05, "In": 0.37}, "threshold_shift_V": 2.641, "largest_force_left_eV_per_angstrom": 0.086, "dopants": {"In": {"effective_coordination_number": 5.18, "oxygen_bond_angstrom": 2.148, "share_of_its_oxygens_on_Si": 0.5, "share_of_its_oxygens_on_Hf": 0.63}}, "Si_O_Si_bridges": 39, "oxygens_on_one_Si": 18, "O_O_bonds": 0}, "structure_from_the_learned_potentials": {"cell_angstrom": [10.5, 10.5, 29.0], "elements": "O O O O O O Si O Si Si Si O O O O O Si Si Si O O O O O O Si Si Si O O O Si O O O O Si O O O O Si O O O O Si Si O O Si Si O O Si O O O O O Si Si Si Si O O O Si O O O Si O O Hf O O Hf Hf Hf O O O Hf O O O O Hf O O O Hf O O Hf O O O O Hf O Hf O O Hf O O O O O O Hf Hf Hf O Hf Hf O O O Hf Hf O Hf O O O Hf O Hf O O O O O O O O Hf Hf O O Hf O In O O In O O O O In In In In O O O In In O O", "tags": "01000110010010111010110110011101111010000110111101110000110000011010101022221112112112212212212122211122122221112211111112221112121121212122221111111111111111111111", "positions_angstrom": [[2.609, 7.785, 8.166], [2.747, 7.184, 15.339], [5.663, 5.964, 8.382], [4.306, 8.141, 6.217], [8.296, 1.01, 6.054], [7.147, 9.949, 16.291], [0.07, 0.128, 15.437], [8.242, 5.737, 7.377], [5.286, 4.387, 8.316], [9.985, 6.84, 9.276], [10.488, 8.053, 6.331], [6.395, 3.799, 7.307], [5.38, 9.869, 18.106], [2.153, 3.563, 5.597], [5.272, 3.866, 9.831], [10.481, 9.739, 16.8], [2.368, 6.638, 13.832], [8.825, 5.439, 5.891], [1.798, 8.514, 9.412], [3.838, 4.085, 7.654], [6.701, 2.433, 11.562], [2.458, 7.903, 12.878], [0.274, 1.742, 5.887], [8.793, 5.622, 14.494], [6.078, 7.596, 14.4], [6.728, 1.001, 6.384], [0.624, 3.317, 6.131], [5.617, 8.974, 13.655], [8.314, 7.002, 9.386], [9.818, 0.41, 10.708], [6.477, 1.127, 8.012], [5.684, 0.275, 9.186], [3.321, 5.42, 13.324], [9.232, 10.396, 14.568], [4.238, 3.121, 12.145], [6.797, 8.0, 7.401], [10.342, 3.606, 9.116], [1.538, 8.068, 5.813], [9.853, 0.628, 8.082], [2.889, 5.972, 6.142], [6.051, 10.086, 5.96], [3.287, 8.999, 11.997], [1.406, 10.092, 9.203], [4.785, 4.361, 5.237], [6.864, 10.293, 10.133], [2.804, 2.969, 14.339], [3.881, 3.912, 13.497], [0.273, 0.741, 9.462], [9.567, 6.902, 5.593], [10.38, 5.253, 9.497], [7.663, 0.16, 14.899], [10.28, 5.748, 15.066], [9.976, 4.324, 5.562], [4.895, 9.647, 8.282], [7.15, 6.618, 8.194], [6.222, 2.207, 5.4], [0.775, 2.314, 9.684], [3.024, 8.645, 10.484], [7.487, 4.775, 5.128], [0.604, 3.731, 7.686], [3.409, 4.463, 6.12], [5.507, 8.925, 6.963], [6.265, 3.812, 5.686], [5.262, 2.641, 10.903], [4.735, 1.332, 10.042], [0.049, 7.833, 7.983], [8.834, 3.126, 9.341], [2.859, 7.511, 6.582], [0.094, 6.824, 16.285], [9.984, 9.557, 5.982], [2.999, 0.009, 12.488], [9.77, 0.587, 6.475], [8.868, 3.573, 21.858], [1.875, 8.824, 21.865], [7.119, 10.238, 22.343], [3.619, 1.178, 23.872], [8.87, 6.902, 18.331], [3.668, 0.739, 18.286], [1.883, 8.594, 19.784], [5.37, 2.325, 23.446], [9.052, 4.444, 18.12], [5.258, 4.778, 18.225], [3.624, 8.869, 23.823], [8.677, 8.303, 19.81], [0.026, 2.152, 19.924], [1.872, 6.102, 22.055], [7.121, 6.429, 23.867], [8.714, 1.827, 17.943], [7.12, 4.988, 22.342], [1.871, 3.574, 21.861], [7.142, 4.173, 16.423], [5.374, 3.571, 21.859], [3.62, 10.237, 22.346], [2.411, 9.555, 17.894], [8.87, 8.822, 21.861], [7.138, 0.556, 18.579], [0.122, 6.428, 23.869], [5.369, 0.85, 22.057], [7.121, 1.179, 23.868], [0.112, 4.747, 20.158], [5.686, 8.465, 16.437], [3.67, 4.669, 20.219], [8.87, 2.326, 23.443], [3.622, 3.62, 23.817], [7.436, 1.769, 15.166], [1.873, 7.573, 23.447], [1.871, 0.852, 22.057], [0.12, 1.18, 23.87], [3.622, 6.427, 23.868], [1.494, 9.981, 14.944], [3.558, 7.322, 20.122], [0.119, 7.443, 19.937], [0.121, 10.239, 22.346], [3.621, 4.988, 22.341], [7.264, 5.641, 18.21], [7.162, 4.644, 20.089], [5.397, 3.327, 19.732], [0.104, 5.938, 18.518], [0.114, 4.275, 15.758], [0.169, 1.723, 15.718], [5.588, 1.962, 18.008], [5.371, 7.574, 23.443], [1.871, 2.325, 23.445], [0.12, 8.87, 23.821], [3.562, 5.902, 18.618], [2.025, 4.524, 17.949], [3.603, 9.98, 20.123], [8.87, 0.849, 22.055], [1.55, 8.322, 16.465], [5.369, 8.822, 21.858], [5.194, 8.538, 19.759], [6.903, 9.856, 20.24], [5.371, 6.1, 22.053], [1.818, 1.726, 17.968], [7.118, 8.871, 23.818], [3.83, 1.509, 16.192], [7.121, 3.622, 23.819], [4.603, 7.507, 17.842], [0.118, 3.621, 23.816], [0.12, 4.989, 22.343], [8.871, 7.574, 23.446], [8.872, 6.101, 22.055], [0.426, 9.97, 20.179], [8.875, 3.214, 19.775], [6.792, 6.826, 16.633], [5.662, 2.683, 16.009], [5.232, 4.131, 14.482], [1.838, 7.11, 18.162], [8.938, 3.057, 16.229], [0.608, 7.638, 10.209], [6.822, 10.069, 13.641], [4.624, 9.509, 14.901], [8.741, 9.813, 18.611], [3.181, 0.654, 14.354], [6.793, 5.646, 14.863], [0.002, 0.603, 18.485], [1.83, 3.067, 16.28], [7.137, 2.07, 19.986], [6.815, 7.317, 19.564], [0.848, 6.056, 13.893], [1.848, 3.191, 19.768], [8.103, 1.457, 10.389], [4.895, 8.726, 12.275], [3.727, 2.131, 19.735]]}, "structure_after_r2SCAN": {"cell_angstrom": [10.5, 10.5, 29.0], "elements": "O O O O O O Si O Si Si Si O O O O O Si Si Si O O O O O O Si Si Si O O O Si O O O O Si O O O O Si O O O O Si Si O O Si Si O O Si O O O O O Si Si Si Si O O O Si O O O Si O O Hf O O Hf Hf Hf O O O Hf O O O O Hf O O O Hf O O Hf O O O O Hf O Hf O O Hf O O O O O O Hf Hf Hf O Hf Hf O O O Hf Hf O Hf O O O Hf O Hf O O O O O O O O Hf Hf O O Hf O In O O In O O O O In In In In O O O In In O O", "tags": "01000110010010111010110110011101111010000110111101110000110000011010101022221112112112212212212122211122122221112211111112221112121121212122221111111111111111111111", "positions_angstrom": [[2.609, 7.785, 8.166], [2.946, 6.766, 15.3], [5.663, 5.964, 8.382], [4.306, 8.141, 6.217], [8.296, 1.01, 6.054], [7.324, 9.338, 16.22], [0.247, -0.426, 15.36], [8.242, 5.737, 7.377], [5.286, 4.387, 8.316], [9.973, 6.834, 9.268], [10.488, 8.053, 6.331], [6.395, 3.799, 7.307], [5.552, 9.276, 18.034], [2.153, 3.563, 5.597], [5.274, 3.826, 9.828], [10.639, 9.186, 16.731], [2.546, 6.242, 13.786], [8.825, 5.439, 5.891], [1.771, 8.48, 9.395], [3.838, 4.085, 7.654], [6.735, 2.36, 11.498], [2.634, 7.495, 12.826], [0.274, 1.742, 5.887], [8.97, 5.198, 14.432], [6.207, 7.053, 14.31], [6.728, 1.001, 6.384], [0.624, 3.317, 6.131], [5.781, 8.444, 13.552], [8.304, 6.997, 9.399], [9.837, 0.403, 10.713], [6.477, 1.127, 8.012], [5.707, 0.237, 9.165], [3.523, 5.026, 13.397], [9.404, 9.822, 14.514], [4.254, 2.839, 12.098], [6.797, 8.0, 7.401], [10.335, 3.605, 9.102], [1.538, 8.068, 5.813], [9.853, 0.628, 8.082], [2.889, 5.972, 6.142], [6.051, 10.086, 5.96], [3.427, 8.625, 11.943], [1.429, 10.074, 9.242], [4.785, 4.361, 5.237], [6.876, 10.242, 10.118], [2.998, 2.515, 14.385], [4.013, 3.498, 13.513], [0.288, 0.73, 9.461], [9.567, 6.902, 5.593], [10.367, 5.251, 9.494], [7.834, -0.424, 14.832], [10.456, 5.24, 14.992], [9.976, 4.324, 5.562], [4.895, 9.647, 8.282], [7.15, 6.618, 8.194], [6.222, 2.207, 5.4], [0.76, 2.314, 9.687], [3.032, 8.469, 10.447], [7.487, 4.775, 5.128], [0.604, 3.731, 7.686], [3.409, 4.463, 6.12], [5.507, 8.925, 6.963], [6.265, 3.812, 5.686], [5.297, 2.545, 10.832], [4.731, 1.263, 9.998], [0.049, 7.833, 7.983], [8.82, 3.132, 9.315], [2.859, 7.511, 6.582], [0.284, 6.252, 16.266], [9.984, 9.557, 5.982], [3.208, -0.366, 12.479], [9.77, 0.587, 6.475], [9.041, 2.887, 21.787], [2.048, 8.138, 21.794], [7.292, 9.552, 22.272], [3.792, 0.492, 23.801], [9.031, 6.289, 18.249], [3.843, 0.142, 18.2], [2.06, 7.966, 19.725], [5.543, 1.639, 23.375], [9.242, 3.825, 18.038], [5.426, 4.17, 18.156], [3.797, 8.183, 23.752], [8.834, 7.671, 19.727], [0.197, 1.518, 19.882], [2.045, 5.416, 21.984], [7.294, 5.743, 23.796], [8.892, 1.221, 17.874], [7.293, 4.302, 22.271], [2.044, 2.888, 21.79], [7.345, 3.622, 16.332], [5.546, 2.885, 21.788], [3.793, 9.551, 22.275], [2.572, 8.978, 17.864], [9.043, 8.136, 21.79], [7.318, -0.061, 18.502], [0.295, 5.742, 23.798], [5.542, 0.165, 21.986], [7.294, 0.493, 23.797], [0.284, 4.109, 20.088], [5.825, 7.888, 16.33], [3.832, 4.021, 20.144], [9.042, 1.64, 23.372], [3.795, 2.934, 23.746], [7.592, 1.178, 15.133], [2.046, 6.887, 23.376], [2.044, 0.166, 21.986], [0.293, 0.494, 23.799], [3.795, 5.741, 23.797], [1.681, 9.44, 14.905], [3.742, 6.68, 20.075], [0.278, 6.81, 19.87], [0.293, 9.553, 22.275], [3.794, 4.302, 22.27], [7.439, 5.031, 18.094], [7.345, 4.001, 19.995], [5.582, 2.7, 19.65], [0.276, 5.332, 18.448], [0.26, 3.743, 15.644], [0.338, 1.166, 15.663], [5.791, 1.382, 17.944], [5.544, 6.888, 23.372], [2.043, 1.639, 23.374], [0.293, 8.184, 23.75], [3.738, 5.306, 18.555], [2.178, 3.952, 17.891], [3.781, 9.334, 20.071], [9.043, 0.163, 21.984], [1.696, 7.777, 16.432], [5.542, 8.136, 21.787], [5.37, 7.913, 19.67], [7.074, 9.206, 20.163], [5.544, 5.414, 21.982], [1.992, 1.149, 17.897], [7.291, 8.185, 23.747], [4.045, 0.917, 16.173], [7.294, 2.936, 23.748], [4.758, 6.92, 17.778], [0.29, 2.935, 23.745], [0.293, 4.303, 22.272], [9.044, 6.888, 23.375], [9.044, 5.415, 21.984], [0.596, 9.327, 20.117], [9.046, 2.582, 19.687], [6.926, 6.239, 16.545], [5.842, 2.151, 15.953], [5.391, 3.623, 14.475], [2.012, 6.524, 18.12], [9.11, 2.47, 16.136], [0.582, 7.629, 10.219], [7.013, 9.503, 13.564], [4.822, 8.987, 14.828], [8.922, 9.197, 18.556], [3.374, 0.149, 14.351], [6.978, 5.112, 14.728], [0.186, -0.004, 18.425], [1.955, 2.536, 16.22], [7.32, 1.424, 19.933], [6.975, 6.678, 19.486], [1.035, 5.647, 13.861], [2.02, 2.57, 19.687], [8.124, 1.41, 10.258], [5.028, 8.268, 12.179], [3.912, 1.496, 19.669]]}, "run_times": ["melt and quench of 2 cells with the learned potential PET-MAD, 64 runs (164 atoms): 2,241 to 4,167 s each on 4 vCPUs (AMD EPYC, Intel Xeon).", "r²SCAN relaxation, 127 runs (164 atoms): 98 to 1,196 s each on 16 vCPUs (AMD EPYC, Intel Xeon).", "HSE06 single point, 4 runs (164 atoms): 420 to 508 s each on 16 vCPUs (AMD EPYC)."]}